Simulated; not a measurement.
{"material": "amorphous Ta₀.₉Sc₀.₁O₂.₄ on monolayer WS₂", "family": "amorphous insulators on monolayer channels", "design": {"channel": "WS2", "host": "Ta", "guest": "Sc", "share": 0.1, "nitrogen": 0}, "what": "one periodic stack of amorphous Ta₀.₉Sc₀.₁O₂.₄ and monolayer WS₂, with two interfaces", "formula": "Sc3Ta29W12H8O81S24", "method": "A stack is periodic, with one perfect trigonal prismatic sheet of 12 formula units between the two faces of a film of the insulator. The film was melted and quenched alone by the learned potential PET-MAD, with every mass set to 25 u, and four hydrogens on each face, which extra anions balance (two H₂O in an oxide). Restraints kept it within 21 Å, the anions apart, and each hydrogen on an anion near its face. That potential, with D3's dispersion, laid the sheet on the film and set the stack's height. Then r²SCAN+rVV10 relaxed its atoms for up to about eight steps at Γ, and r²SCAN at one other k-point lined up the sheet and the film's middle by the potentials at their atoms. The insulator's edges are medians over 6 cells of the glass alone, which PET-MAD quenched and r²SCAN relaxed. They are from PBE0 with 1/ε∞ of exact exchange, in one snapshot of PET-MAD's zero-point and 300 K vibrations. The sheet is cut from the 2H crystal, as r²SCAN+rVV10 relaxes that. Its edges are the free sheet's in HSE06, each moved as spin–orbit coupling moves r²SCAN's. The code is our DFT code, but for the crystal, the spin–orbit shifts and the glass's ε∞, which are VASP's.", "check_against_measurements": {"summary": "This method failed its check, against 20 barriers for holes by photoemission on MoS₂ and WS₂ of one or more layers. A change of insulator was 1.31 eV off (root mean square), where 0.5 was allowed and predicting no change gives 1.28. The values were 1.0 eV off, and the worst, one each of TiO₂ and ZnO, 2.5 eV. Three changes of channel on silica were 0.95 eV off, against 0.57. Six conduction edges by internal photoemission were from 0.4 eV too low to 1.4 eV too high. These figures are from before hydrogen was tethered to the anions in the melt. The channel's gap, which the barrier for electrons subtracts, is unchecked, as are the density, the permittivity and the bonds.", "properties": {}}, "caveats": ["The barriers rest on the dipoles of the film's faces, which the potential and the assumed amount of hydrogen set, and the standard errors leave that out. The potential feels no long-range field, and nothing keeps a film unpolarised. So a stack's barriers are for the film's middle, between faces whose own can differ by 2 eV. An insulator that is grown on a sheet may meet it quite differently, and its screening of the sheet's gap isn't included.", "A stack has a gap if r²SCAN gives it over 0.3 eV at its one k-point. The others are averaged in, and the mean is unsound if they are the majority.", "By our own rule, a cell is partly crystallised if its cations' strongest Bragg peak is over half a perfect crystal's. Glassy ones have 0.15 to 0.4 of it, and some lie between.", "The hybrid's gaps of these glasses can miss those of real films by about 2 eV either way. Silica's is 9.9 eV against a measured 8.9 (Afanas'ev and Stesmans, 2000).", "The quick quench leaves defects in some films, such as molecules of water, or silicon with under four anions."], "this_stack": {"electron_barrier_ev": 0.491, "hole_barrier_ev": 2.993, "r2scan_gap_at_one_k_point_ev": 2.049}, "mean_of_all_stacks": {"electron_barrier_ev": 0.782, "hole_barrier_ev": 2.702, "percent_with_a_gap": 100.0}, "partly_crystallised": false, "strongest_bragg_peak_of_the_cations": 0.286, "closest_pair_across_without_hydrogen": {"atoms": "S–O", "angstrom": 2.71}, "hydrogens_on_no_anion": 0, "oxygens_with_two_or_more_hydrogens": 1, "quench_ps": 13.8, "structure_from_learned_potential": {"lattice_angstrom": [[10.97, 0.0, 0.0], [-5.485, 9.5, 0.0], [0.0, 0.0, 25.257]], "sites_fractional": [["W", 0.1545, 0.6713, 0.0617], ["S", 0.8231, 0.3387, 0.9999], ["S", 0.821, 0.3371, 0.1232], ["W", 0.3212, 0.0042, 0.0611], ["S", 0.9877, 0.6708, 0.0], ["S", 0.988, 0.6711, 0.1235], ["W", 0.1547, 0.171, 0.0619], ["S", 0.8216, 0.8375, 0.9999], ["S", 0.8213, 0.8374, 0.124], ["W", 0.3219, 0.5043, 0.0614], ["S", 0.9879, 0.1702, 0.0005], ["S", 0.9883, 0.1709, 0.124], ["W", 0.4885, 0.8378, 0.0606], ["S", 0.1548, 0.5046, 0.0006], ["S", 0.1552, 0.5045, 0.1234], ["W", 0.4888, 0.338, 0.0622], ["S", 0.1547, 0.0053, 0.9996], ["S", 0.156, 0.0052, 0.1235], ["W", 0.6551, 0.6715, 0.062], ["S", 0.3231, 0.3372, 0.0006], ["S", 0.3218, 0.3388, 0.1235], ["W", 0.8218, 0.004, 0.0619], ["S", 0.489, 0.6704, 0.9995], ["S", 0.4871, 0.6721, 0.1224], ["W", 0.6554, 0.1706, 0.0609], ["S", 0.3208, 0.8372, 0.9991], ["S", 0.3224, 0.8383, 0.1227], ["W", 0.8213, 0.5046, 0.0619], ["S", 0.4883, 0.1719, 0.9996], ["S", 0.4894, 0.1698, 0.1224], ["W", 0.9883, 0.8382, 0.0618], ["S", 0.6545, 0.5047, 0.0003], ["S", 0.6547, 0.5049, 0.1239], ["W", 0.9884, 0.3367, 0.0619], ["S", 0.6562, 0.0046, 0.9992], ["S", 0.6539, 0.004, 0.1229], ["Sc", 0.2347, 0.5072, 0.6183], ["Ta", 0.6195, 0.9479, 0.4318], ["O", 0.6446, 0.09, 0.477], ["Ta", 0.0253, 0.316, 0.7408], ["O", 0.402, 0.7749, 0.4334], ["O", 0.5614, 0.6513, 0.2269], ["O", 0.7178, 0.9098, 0.8098], ["O", 0.1914, 0.4978, 0.6988], ["O", 0.8938, 0.6168, 0.8261], ["O", 0.0349, 0.3565, 0.5875], ["O", 0.1515, 0.5516, 0.4686], ["Ta", 0.7738, 0.3764, 0.7008], ["O", 0.5433, 0.9597, 0.3658], ["O", 0.4116, 0.6806, 0.6492], ["Ta", 0.6991, 0.4096, 0.3507], ["O", 0.6319, 0.3185, 0.6501], ["O", 0.0411, 0.2804, 0.2485], ["O", 0.9795, 0.9287, 0.8488], ["O", 0.8583, 0.1592, 0.7669], ["Ta", 0.2861, 0.0457, 0.51], ["Ta", 0.2162, 0.4657, 0.8669], ["Ta", 0.6458, 0.0165, 0.7652], ["O", 0.1086, 0.7956, 0.76], ["O", 0.8604, 0.7658, 0.4332], ["O", 0.9, 0.7956, 0.6283], ["O", 0.5485, 0.8545, 0.7254], ["Ta", 0.6673, 0.2934, 0.4881], ["O", 0.0967, 0.9806, 0.6947], ["O", 0.2078, 0.8313, 0.851], ["O", 0.5233, 0.0194, 0.6197], ["O", 0.8478, 0.5962, 0.3234], ["O", 0.282, 0.9135, 0.3397], ["Ta", 0.1252, 0.7641, 0.5726], ["O", 0.4685, 0.5572, 0.4601], ["Ta", 0.5164, 0.6117, 0.2925], ["Ta", 0.4755, 0.1244, 0.6605], ["O", 0.0624, 0.3142, 0.3944], ["O", 0.674, 0.5482, 0.3968], ["O", 0.6439, 0.2974, 0.4126], ["O", 0.4856, 0.3746, 0.8248], ["O", 0.409, 0.5922, 0.8742], ["O", 1.0, 0.464, 0.7757], ["O", 0.7457, 0.9231, 0.5975], ["O", 0.1122, 0.5623, 0.8733], ["Ta", 0.9839, 0.7816, 0.69], ["O", 0.1055, 0.096, 0.4104], ["O", 0.2743, 0.0964, 0.7978], ["O", 0.2765, 0.6973, 0.7781], ["O", 0.8448, 0.7806, 0.7441], ["O", 0.429, 0.5325, 0.7508], ["O", 0.301, 0.889, 0.5399], ["Ta", 0.995, 0.4533, 0.5293], ["Ta", 0.3758, 0.2837, 0.2934], ["Ta", 0.3496, 0.6113, 0.4924], ["O", 0.3868, 0.2124, 0.3619], ["Sc", 0.3325, 0.3132, 0.7699], ["O", 0.0844, 0.907, 0.5441], ["Ta", 0.6752, 0.6339, 0.4659], ["O", 0.2453, 0.3236, 0.6192], ["O", 0.5684, 0.4587, 0.3064], ["O", 0.6621, 0.4646, 0.4954], ["O", 0.2743, 0.4525, 0.5378], ["Ta", 0.8836, 0.8974, 0.5667], ["O", 0.4974, 0.0043, 0.807], ["O", 0.2621, 0.999, 0.4401], ["Ta", 0.0254, 0.4605, 0.4003], ["O", 0.3651, 0.9837, 0.7132], ["Ta", 0.8131, 0.8118, 0.8126], ["O", 0.133, 0.2312, 0.7177], ["O", 0.2313, 0.1881, 0.5165], ["O", 0.8789, 0.5716, 0.6925], ["O", 0.4163, 0.2408, 0.2255], ["Ta", 0.8393, 0.7396, 0.359], ["O", 0.0257, 0.2889, 0.4948], ["O", 0.4613, 0.7479, 0.5396], ["O", 0.4801, 0.1808, 0.5145], ["O", 0.6423, 0.1521, 0.7174], ["O", 0.1789, 0.617, 0.5685], ["O", 0.9119, 0.3279, 0.6848], ["Ta", 0.1165, 0.2425, 0.5539], ["O", 0.3774, 0.24, 0.7031], ["Ta", 0.3511, 0.794, 0.3608], ["O", 0.7041, 0.3902, 0.7687], ["O", 0.8143, 0.05, 0.4054], ["O", 0.019, 0.8849, 0.3431], ["O", 0.1636, 0.6303, 0.3684], ["O", 0.8728, 0.3988, 0.3545], ["O", 0.1288, 0.7726, 0.6463], ["Ta", 0.3709, 0.6498, 0.7257], ["Ta", 0.6772, 0.4637, 0.8321], ["Ta", 0.2062, 0.1578, 0.6606], ["O", 0.7984, 0.3289, 0.545], ["O", 0.6971, 0.3687, 0.8893], ["Ta", 0.2083, 0.0329, 0.3635], ["O", 0.656, 0.8108, 0.4565], ["O", 0.8928, 0.419, 0.4578], ["O", 0.7676, 0.7303, 0.5314], ["O", 0.1738, 0.3639, 0.8019], ["O", 0.9632, 0.6112, 0.5416], ["O", 0.9493, 0.0455, 0.5101], ["O", 0.1594, 0.3295, 0.9127], ["Ta", 0.9848, 0.144, 0.4397], ["Ta", 0.0703, 0.6374, 0.8107], ["Sc", 0.5438, 0.8531, 0.6052], ["O", 0.3213, 0.1023, 0.6166], ["O", 0.0442, 0.0865, 0.6055], ["O", 0.4108, 0.7079, 0.312], ["O", 0.6905, 0.7537, 0.3284], ["O", 0.611, 0.2549, 0.3], ["O", 0.3306, 0.4271, 0.2896], ["Ta", 0.3015, 0.9513, 0.7835], ["O", 0.191, 0.1218, 0.299], ["O", 0.6812, 0.6432, 0.8472], ["H", 0.0332, 0.1957, 0.2631], ["H", 0.5011, 0.2369, 0.22], ["H", 0.1308, 0.3529, 0.2618], ["H", 0.6086, 0.1691, 0.311], ["H", 0.0777, 0.9914, 0.8402], ["H", 0.7649, 0.3755, 0.9154], ["H", 0.2569, 0.8255, 0.8817], ["H", 0.5014, 0.6018, 0.8703]]}, "structure_after_r2scan": {"lattice_angstrom": [[10.97, 0.0, 0.0], [-5.485, 9.5, 0.0], [0.0, 0.0, 25.257]], "sites_fractional": [["W", 0.1938, 0.6942, 0.0563], ["S", 0.8613, 0.3612, 0.9941], ["S", 0.8612, 0.3603, 0.1183], ["W", 0.36, 0.0267, 0.0561], ["S", 0.0267, 0.6942, 0.9942], ["S", 0.0275, 0.6938, 0.1187], ["W", 0.1943, 0.1942, 0.0566], ["S", 0.8604, 0.8605, 0.9948], ["S", 0.8607, 0.8599, 0.1193], ["W", 0.3618, 0.5276, 0.0561], ["S", 0.0251, 0.1906, 0.9954], ["S", 0.0279, 0.1946, 0.119], ["W", 0.5274, 0.8609, 0.0556], ["S", 0.1954, 0.5286, 0.9946], ["S", 0.1947, 0.5274, 0.1183], ["W", 0.5277, 0.3609, 0.057], ["S", 0.1932, 0.0274, 0.9941], ["S", 0.1943, 0.0274, 0.1187], ["W", 0.6941, 0.6942, 0.057], ["S", 0.3625, 0.3602, 0.9947], ["S", 0.361, 0.362, 0.1187], ["W", 0.8602, 0.0265, 0.0573], ["S", 0.5291, 0.6944, 0.994], ["S", 0.5267, 0.6954, 0.1177], ["W", 0.6947, 0.1934, 0.056], ["S", 0.3597, 0.8604, 0.9935], ["S", 0.3608, 0.8605, 0.1181], ["W", 0.8607, 0.5276, 0.0566], ["S", 0.5269, 0.1939, 0.9944], ["S", 0.5285, 0.1926, 0.1176], ["W", 0.0273, 0.8606, 0.0567], ["S", 0.6936, 0.528, 0.9948], ["S", 0.6943, 0.5274, 0.1193], ["W", 0.0279, 0.3602, 0.0562], ["S", 0.6955, 0.0273, 0.994], ["S", 0.6926, 0.0265, 0.1186], ["Sc", 0.2217, 0.4988, 0.6187], ["Ta", 0.6076, 0.9378, 0.4323], ["O", 0.6344, 0.0819, 0.4768], ["Ta", 0.0146, 0.3107, 0.7416], ["O", 0.3868, 0.7631, 0.435], ["O", 0.5539, 0.6527, 0.2277], ["O", 0.71, 0.9047, 0.81], ["O", 0.1797, 0.4896, 0.6992], ["O", 0.8817, 0.6123, 0.827], ["O", 0.0226, 0.3497, 0.5879], ["O", 0.136, 0.5364, 0.4684], ["Ta", 0.763, 0.3687, 0.7025], ["O", 0.5288, 0.9475, 0.367], ["O", 0.3954, 0.6753, 0.6494], ["Ta", 0.6839, 0.4049, 0.3539], ["O", 0.6216, 0.3126, 0.6517], ["O", 0.0433, 0.3442, 0.2808], ["O", 0.9686, 0.9224, 0.8512], ["O", 0.8469, 0.1563, 0.7682], ["Ta", 0.2734, 0.0361, 0.5118], ["Ta", 0.2159, 0.4679, 0.8663], ["Ta", 0.6345, 0.0082, 0.7668], ["O", 0.0986, 0.7875, 0.7606], ["O", 0.8475, 0.7558, 0.4364], ["O", 0.89, 0.7881, 0.63], ["O", 0.5376, 0.8481, 0.7259], ["Ta", 0.6529, 0.2834, 0.4898], ["O", 0.0869, 0.9728, 0.6957], ["O", 0.197, 0.8232, 0.8518], ["O", 0.5129, 0.0147, 0.6206], ["O", 0.8434, 0.5921, 0.3306], ["O", 0.2719, 0.9063, 0.3429], ["Ta", 0.1117, 0.754, 0.5738], ["O", 0.4537, 0.5467, 0.4631], ["Ta", 0.5063, 0.6034, 0.2923], ["Ta", 0.4648, 0.1189, 0.6619], ["O", 0.0413, 0.2994, 0.3952], ["O", 0.6573, 0.5385, 0.3996], ["O", 0.6252, 0.2887, 0.4149], ["O", 0.4726, 0.3687, 0.8269], ["O", 0.4068, 0.6048, 0.8676], ["O", 0.985, 0.4592, 0.7741], ["O", 0.7334, 0.9144, 0.5989], ["O", 0.0959, 0.5486, 0.8729], ["Ta", 0.9732, 0.7728, 0.6917], ["O", 0.0969, 0.0918, 0.4112], ["O", 0.2658, 0.0896, 0.7983], ["O", 0.2632, 0.6859, 0.7787], ["O", 0.8364, 0.7743, 0.7455], ["O", 0.4187, 0.5245, 0.7493], ["O", 0.2882, 0.8791, 0.5416], ["Ta", 0.9832, 0.4445, 0.5288], ["Ta", 0.3813, 0.2716, 0.2913], ["Ta", 0.3346, 0.6025, 0.4939], ["O", 0.3663, 0.2152, 0.3662], ["Sc", 0.3223, 0.3067, 0.7714], ["O", 0.0713, 0.8968, 0.5456], ["Ta", 0.661, 0.624, 0.4684], ["O", 0.2314, 0.3152, 0.6202], ["O", 0.5686, 0.4584, 0.3066], ["O", 0.6496, 0.4548, 0.4977], ["O", 0.26, 0.4411, 0.5386], ["Ta", 0.8718, 0.8894, 0.5683], ["O", 0.4853, 0.9939, 0.8081], ["O", 0.2515, 0.9913, 0.4422], ["Ta", 0.0051, 0.4463, 0.3983], ["O", 0.3536, 0.9771, 0.714], ["Ta", 0.8047, 0.8055, 0.8142], ["O", 0.1208, 0.2234, 0.7183], ["O", 0.2188, 0.179, 0.5179], ["O", 0.8669, 0.564, 0.6935], ["O", 0.4273, 0.2471, 0.2218], ["Ta", 0.8292, 0.7372, 0.3619], ["O", 0.0092, 0.2753, 0.4962], ["O", 0.4501, 0.7388, 0.5409], ["O", 0.4682, 0.1704, 0.5176], ["O", 0.6292, 0.1453, 0.7192], ["O", 0.1694, 0.609, 0.5665], ["O", 0.9005, 0.3196, 0.685], ["Ta", 0.1034, 0.2333, 0.5544], ["O", 0.3657, 0.2322, 0.7042], ["Ta", 0.3347, 0.7803, 0.3626], ["O", 0.6907, 0.3871, 0.7693], ["O", 0.801, 0.0331, 0.405], ["O", 0.004, 0.8866, 0.3452], ["O", 0.1465, 0.621, 0.3699], ["O", 0.8486, 0.3796, 0.3546], ["O", 0.1163, 0.7597, 0.6479], ["Ta", 0.3594, 0.6424, 0.726], ["Ta", 0.6651, 0.4571, 0.8336], ["Ta", 0.1941, 0.1501, 0.6618], ["O", 0.787, 0.3197, 0.5453], ["O", 0.6927, 0.3569, 0.887], ["Ta", 0.201, 0.0307, 0.3635], ["O", 0.6412, 0.7988, 0.4571], ["O", 0.8782, 0.4075, 0.4575], ["O", 0.7535, 0.7213, 0.5339], ["O", 0.1638, 0.3623, 0.8016], ["O", 0.9508, 0.6016, 0.5419], ["O", 0.9351, 0.0333, 0.5111], ["O", 0.1801, 0.3322, 0.9099], ["Ta", 0.9705, 0.1317, 0.44], ["Ta", 0.0567, 0.6288, 0.8121], ["Sc", 0.5311, 0.8469, 0.6063], ["O", 0.3093, 0.0946, 0.6177], ["O", 0.0317, 0.0779, 0.6067], ["O", 0.3934, 0.6896, 0.3154], ["O", 0.6768, 0.7442, 0.331], ["O", 0.5691, 0.2355, 0.3071], ["O", 0.3311, 0.4121, 0.286], ["Ta", 0.2909, 0.9434, 0.7845], ["O", 0.2009, 0.1011, 0.2937], ["O", 0.6702, 0.6371, 0.8482], ["H", 0.0035, 0.2456, 0.2885], ["H", 0.4778, 0.2037, 0.2074], ["H", 0.1445, 0.3786, 0.2797], ["H", 0.5518, 0.1501, 0.3253], ["H", 0.0686, 0.9858, 0.8472], ["H", 0.7636, 0.3714, 0.9132], ["H", 0.2463, 0.8208, 0.8832], ["H", 0.4975, 0.6092, 0.8702]]}, "definitions": "The barrier for holes is the channel's valence edge less the insulator's, and that for electrons is the insulator's conduction edge less the channel's. By our own rule, the glass's valence edge passes over one filled level for every 20 anions, which in oxides usually puts it 0.2 to 0.7 eV under the highest, and with nitrogen can put it further. Its conduction edge passes over up to as many empty levels that are spread over fewer than ten atoms.", "run_times": ["r²SCAN and HSE06 on the channel in our DFT code, 2 runs (3 to 12 atoms): 22 to 28 s each on 16 vCPUs (AMD EPYC, Intel Xeon).", "melt, quench and vibrations of the glass with PET-MAD, 6 runs (102 atoms): 1,667 to 2,326 s each on 4 vCPUs (AMD EPYC).", "r²SCAN relaxation of the glass in our DFT code, 6 runs (102 atoms): 134 to 610 s each on 16 vCPUs (AMD EPYC, Intel Xeon).", "levels of the glass in our DFT code, once with HSE06 and twice with dielectric-dependent PBE0, 6 runs (102 atoms): 219 to 523 s each on 16 vCPUs (AMD EPYC, Intel Xeon).", "melt and quench of the film with PET-MAD, 16 runs (121 atoms): 1,872 to 2,459 s each on 4 vCPUs (AMD EPYC).", "relaxation of the sheet on the film with PET-MAD and D3, 16 runs (157 atoms): 323 to 616 s each on 4 vCPUs (AMD EPYC).", "r²SCAN+rVV10 relaxation of the stack in our DFT code, 16 runs (157 atoms): 62 to 310 s each on 16 vCPUs (AMD EPYC, Intel Xeon)."]}